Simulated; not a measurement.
{"formula": "HfZr3Pt2", "space_group": "P4mm", "property": "Bader charges", "method": {"name": "r²SCAN, with Bader's analysis of the density", "program": "our DFT code", "known_error": "In our tests on over 100 crystals, our DFT code's and VASP's mean charges of an element differed by 0.01 e in the median, and by about 0.3 e at most, in perchlorates, where our DFT code's match a calculation with all the electrons."}, "notes": ["Sites are numbered by element in the order of the structure's list, and are given only where an element's atoms differ by 0.05 e or more.", "A Bader charge is not an oxidation state: in a salt it's usually smaller, and in an alloy it also counts how the atoms share the space.", "Our own script averages the atoms' charges, and gives any maximum of the density on a bond between two like atoms of a non-metal or metalloid to those atoms.", "Electrons between the atoms, as in an electride, count as an atom's unless the density has a maximum there.", "The values leave out spin–orbit coupling."], "caution": "Some of these results are doubtful; see the notes after them.", "structure": {"cell": {"a": 3.355, "c": 10.535}, "sites": [["Hf", "1a", 0, 0, 0], ["Zr", "1a", 0, 0, 0.3104], ["Zr", "1b", 0.5, 0.5, 0.4998], ["Zr", "1b", 0.5, 0.5, 0.8138], ["Pt", "1a", 0, 0, 0.6549], ["Pt", "1b", 0.5, 0.5, 0.1511]], "relaxed_in": "r²SCAN", "starting_structure": "a calculated one from the Open Quantum Materials Database"}, "values": {"mean_charges_e": {"Hf": null, "Zr": null, "Pt": -1.84}, "charges_of_unlike_sites_e": {"Pt1": -1.81, "Pt2": -1.87}, "mean_basin_volumes_Å3": {"Hf": 16.9, "Zr": 16.5, "Pt": 25.0}, "electrons_outside_the_atoms_per_formula_unit": null}, "ground_state": {"method": "r²SCAN", "program": "our DFT code", "energy_above_hull_meV_per_atom": 49, "magnetic_order": "none"}, "notes_on_the_results": {"notes": ["The density has maxima away from the nuclei, whose 0.45 electrons per formula unit belong to no atom.", "Some are so faint that a small change of the density could remove them. Hf has +0.96 e with them and about +0.86 without and Zr has +1.06 e with them and about +0.94 without, so these charges are not settled."]}, "run_times": {"this_property": ["Our DFT code, r²SCAN single point with Bader charges (6 atoms, 726 k-points): 45 s on 4 vCPUs (AMD EPYC)."]}}